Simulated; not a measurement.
{"formula": "Ca3La4", "space_group": "I4/mmm", "property": "magnetic ground state among collinear orders", "method": {"name": "r²SCAN", "program": "dft", "known_error": "On metals with no moment on V to Ni or in an f shell in our tests, it told rightly whether a magnet has a net moment or is an antiferromagnet in 4 of 7, gave moments to 7 of 18 that have no magnetic order, and made weak magnets' moments several times too large. Its competing phases and elements may have used any of our builds. Put on one zero, their energies agreed within 0.13 meV per atom in nine of ten, but about one magnetic run in fifty ended in another state."}, "notes": ["The moments are spins alone, and a site's is that within a sphere whose radius is about 0.4 of its atom's shortest bond.", "A label such as Ca2 counts that element's sites, in the structure's order."], "caution": "Some of these results are doubtful; see the notes after them.", "values": {"magnetic_order": "antiferromagnetic", "kind_of_order_is_decided_in_this_method": true, "net_moment_μB_per_formula_unit": 0.0, "site_moments_μB": {"Ca2": [0.04, -0.04], "La1": [0.07, -0.07], "La2": [0.05, -0.05]}}, "structure": {"cell": {"a": 3.822, "c": 38.85}, "sites": [["Ca", "2a", 0, 0, 0], ["Ca", "4e", 0, 0, 0.2876], ["La", "4e", 0, 0, 0.1384], ["La", "4e", 0, 0, 0.4261]], "relaxed_in": "r²SCAN", "starting_structure": "a calculated one from the Alexandria database"}, "ground_state": {"method": "r²SCAN", "program": "dft", "energy_above_hull_meV_per_atom": 17}, "notes_on_the_results": {"notes": ["By their coarse meshes of k-points, the list's energies can be several meV off.", "Spins are opposed in half of the La1–La2 pairs at 3.68 Å and in half of the La1–La1 pairs at 3.82 Å. The spins form alternating (101) layers, 1.1 to 1.4 Å apart. DFT often gives a metal weak moments that the real one lacks, so this one's may not be real.", "This is the lowest state found from eight collinear starts. The list's distances and energies, per La, are from rougher runs with fewer k-points, on the structure relaxed from parallel spins. With the two compared states relaxed and with the full k-points, this state lies 17.3 meV per La below parallel spins.", "In its magnetic order, a distortion strains the crystal by up to 0.3%, which is averaged out in the structure that is given."]}}